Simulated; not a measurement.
{"formula": "UN", "space_group": "Fm-3m", "property": "relaxed structure and ground state", "method": {"name": "SCAN", "program": "VASP 6.6.1", "in_general": "The crystal is relaxed with density functional theory in VASP, a plane-wave PAW code, using SCAN, a meta-GGA functional, with spin. DFT starts from a learned potential's guess (PET-MAD or PET-OMat) where that lies near the starting structure, and from the starting structure too where the guess goes far. A few collinear magnetic orders are tried wherever a moment survives, and the relaxation keeps the starting symmetry unless such an order lowers it. All this is at 0 K, for perfectly ordered crystals, without zero-point energy, spin–orbit coupling, a Hubbard U or long-range dispersion forces. VASP gives the energies, forces and stresses, and our own optimiser moves the atoms and the cell, with the stress corrected for the finite cutoff.", "caveats": ["The moments on uranium are the spins alone, without the orbital moment, which opposes the spin and is usually as large or larger. The real moments on uranium, and their order, may be quite different, and in many such metals they vanish.", "Spin–orbit coupling, which is left out, splits the 5f bands of uranium, and DFT can miss strong correlation in them, so the real states at the Fermi level may be quite different.", "In our first four compounds of uranium, SCAN in VASP lay unusually far from r²SCAN, by 0.6 to 0.9 eV per U and 3 to 5% in volume. We haven't checked whether that comes from the functional or from its PAW file, which was made for PBE."]}, "notes": ["The moments on uranium are the spins alone, without the orbital moment, which opposes the spin and is usually as large or larger. The real moments on uranium, and their order, may be quite different, and in many such metals they vanish.", "Uranium has no stable isotope, so this crystal is radioactive."], "structure": {"cell": {"a": 4.829}, "sites": [["U", "4a", 0, 0, 0], ["N", "4b", 0.5, 0.5, 0.5]], "relaxed_in": "SCAN", "starting_structure": "a measured one from the Crystallography Open Database", "before_relaxation": {"space_group": "Fm-3m", "cell": {"a": 4.89}, "sites": [["U", "4a", 0, 0, 0], ["N", "4b", 0.5, 0.5, 0.5]]}}, "values": {"volume_Å3_per_atom": 14.08, "density_g_per_cm3": 14.87, "formation_energy_eV_per_atom": -1.256, "band_gap_eV": 0.0, "magnetic_order": "ferromagnetic", "net_spin_moment_μB_per_formula_unit": 1.33, "largest_atomic_spin_moment_μB": 1.08}, "measured": ["Measured at an unlisted temperature: a = 4.890 Å (Monatshefte für Chemie 110, 1109, 1979; COD 1537957). The relaxed volume is 3.7% smaller."], "notes_on_the_results": {"notes": ["Relaxed UN: space group Fm-3m, 2 atoms in the primitive cell, 14.08 Å³ per atom, 14.87 g/cm³", "Neighbours: U has 6 N at 2.41 Å and 12 U at 3.41 Å [UN₆ octahedron]. N has 6 U at 2.41 Å.", "Formation energy: −1.256 eV per atom, from α-U (space group Cmcm) and N₂ molecules.", "Magnetism: ferromagnetic, with a net moment of 1.33 μB per formula unit (μ₀M = 0.552 T). The pairs that N bridges at over 140° are U–N–U at 4.83 Å (180°). The moments within atomic spheres, whose radii are about 0.4 of each atom's shortest bond and so grow with it, are U 1.08, N −0.10 μB.", "This is the lowest state found from 15 collinear starts. On the structure relaxed from parallel spins, rougher runs with fewer k-points give the states these energies in meV per U, by the share of U–U pairs that are opposed: parallel, 0; 1/4 at 3.42 Å and half at 4.84 Å, +14.9; 1/3 at 3.42 Å and 1/3 at 4.84 Å, +16.2; 2/3 at 3.42 Å and none at 4.84 Å, +63; half at 3.42 Å and all at 4.84 Å, +72. With each relaxed and with the full k-points, the best other state lies 13.6 meV per U higher. The best other state turns over less often than the simplest orders do, as with two layers up and two down, or unevenly, as with one spin in four. The lowest of those simplest orders lies at +65 meV per U with the full k-points. The list leaves out further states, from +91 up.", "Band gap (SCAN): none, so it is a metal. The density of states at the Fermi level, averaged over about 0.1 eV, is 1.82 per eV per atom. Its spin polarisation is 69%, in favour of the majority spin. Spin–orbit coupling, which is left out, splits the 5f bands of uranium, and DFT can miss strong correlation in them, so the real states at the Fermi level may be quite different."]}, "run_times": {"this_calculation": ["VASP, SCAN single point, 24 runs (light settings): from 45 s (2 atoms, 6×6×6 k-mesh, spin-polarised) to 44 min (8 atoms, 432 k-points, spin-polarised) on 4 vCPUs, summing to 2.5 h.", "VASP, SCAN single point (8 atoms, 1,024 k-points, spin-polarised): 14 min on 16 vCPUs (Intel Xeon).", "The learned potential PET-OMat, finite-difference Hessian to precondition DFT's relaxation, 5 runs: from 7 s (2 atoms) to 13 s (4 atoms) on 4 vCPUs, summing to 51 s.", "VASP, SCAN relaxation (2 atoms, 12×12×12 k-mesh, spin-polarised, 3 steps): 97 min on 4 vCPUs (AMD EPYC).", "VASP, SCAN relaxation, 4 runs (spin-polarised): from 8.7 min (2 atoms, 16×16×16 k-mesh, 3 steps) to 43 min (4 atoms, 1,936 k-points, 4 steps) on 16 vCPUs, summing to 77 min.", "VASP, SCAN single point with band energies (2 atoms, 16×16×16 k-mesh, bands at 132 k-points, spin-polarised): 6.1 min on 4 vCPUs (AMD EPYC).", "Together these used 42 vCPU-hours."]}}